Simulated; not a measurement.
{"formula": "Mg6Rh5Zn", "space_group": "Immm", "property": "relaxed structure and formation energy", "method": {"name": "r²SCAN", "program": "dft", "known_error": "On alloys and other crystals with few anions or none in our tests, it missed measured formation enthalpies by 0.05 eV per atom and volumes by 1.5% on average. Its competing phases and elements may have used any of our builds. Put on one zero, their energies agreed within 0.13 meV per atom in nine of ten, but about one magnetic run in fifty ended in another state."}, "notes": ["A learned potential took the relaxation's first steps, and DFT finished it. No distortion of lower symmetry was looked for, except any that an order of spins or orbitals brings, so the crystal may be unstable against one.", "The hull is built from a list of measured and predicted phases of these elements, in the same method. Most of those were relaxed by a learned potential and then loosely by DFT, which in a few left the potential's cell as it was.", "In our tests the cohesive energies of 22 transition metals missed by 0.4 eV per atom on average, and a compound carries its elements' errors in proportion.", "The states at the Fermi level are averaged over about 0.1 eV.", "A label such as Mg1 counts that element's sites, in the structure's order.", "The formation energy is relative to hcp Mg, fcc Rh and hcp Zn.", "Our list of phases has no other structure of this formula, so none was compared."], "values": {"formation_energy_eV_per_atom": -0.474, "energy_above_hull_meV_per_atom": 0, "cohesive_energy_eV_per_atom": 3.72, "band_gap_eV": 0.0, "states_at_fermi_level_per_eV_per_atom": 0.34, "unenhanced_sommerfeld_coefficient_mJ_per_K2_per_mol_of_atoms": 0.79, "density_g_per_cm3": 6.71, "volume_Å3_per_atom": 14.96, "magnetic_order": "none", "dimensions_of_bonding": 3, "is_polar": false, "nearest_neighbours_Å": {"Mg–Rh": 2.63, "Mg–Zn": 2.76}, "neighbours": {"Mg1": "6 Rh at 2.63 Å, 2 Zn at 2.76 Å and 5 Mg (1 at 2.94 and 4 at 3.13 Å)", "Mg2": "7 Rh at 2.65 to 2.73 Å, 1 Zn at 2.78 Å and 5 Mg (2 at 2.98, 1 at 3.05 and 2 at 3.13 Å)", "Rh1": "8 Mg (4 at 2.63 and 4 at 2.71 Å), 4 Rh at 3.08 Å and 2 Zn at 3.16 Å", "Rh2": "8 Mg (2 at 2.63, 2 at 2.65 and 4 at 2.66 Å) and 6 Rh (2 at 3.08, 2 at 3.17 and 2 at 3.18 Å)", "Rh3": "8 Mg (2 at 2.63, 2 at 2.72 and 4 at 2.73 Å) and 2 Zn at 2.97 Å", "Zn": "8 Mg (4 at 2.76 and 4 at 2.78 Å) and 6 Rh (4 at 2.97 and 2 at 3.16 Å)"}, "lowest_mixture_of_other_formulas": [{"formula": "Mg4Rh3Zn", "space_group": "I4/mmm", "share_of_atoms": 0.667, "formation_energy_eV_per_atom": -0.446, "structure_is_from": "Alexandria"}, {"formula": "MgRh", "space_group": "Pm-3m", "share_of_atoms": 0.333, "formation_energy_eV_per_atom": -0.467, "structure_is_from": "the Materials Project"}], "energy_above_that_mixture_meV_per_atom": -21}, "structure": {"cell": {"a": 4.357, "b": 6.326, "c": 13.029}, "sites": [["Mg", "4g", 0, 0.2324, 0], ["Mg", "8l", 0, 0.2587, 0.328], ["Rh", "2b", 0, 0.5, 0.5], ["Rh", "4i", 0, 0, 0.1676], ["Rh", "4j", 0.5, 0, 0.3452], ["Zn", "2c", 0.5, 0.5, 0]], "relaxed_in": "r²SCAN", "before_relaxation": {"source": "a calculated one from the Alexandria database", "space_group": "Immm", "cell": {"a": 4.39, "b": 6.401, "c": 13.148}, "sites": [["Mg", "4g", 0, 0.2323, 0], ["Mg", "8l", 0, 0.2588, 0.3279], ["Rh", "2b", 0, 0.5, 0.5], ["Rh", "4i", 0, 0, 0.1676], ["Rh", "4j", 0.5, 0, 0.3453], ["Zn", "2c", 0.5, 0.5, 0]]}}, "notes_on_the_results": {"notes": ["The relaxed crystal is itself among the listed phases, one from Alexandria.", "No lower state came from starting with parallel spins."]}, "run_times": {"relaxation_and_ground_state": ["The learned potential PET-MAD, first guess at the structure, which DFT may not use (12 atoms): 20 s on 4 vCPUs (AMD EPYC).", "r²SCAN single point, 5 runs (12 atoms): from 10 s (192 k-points, light settings) to 22 s (480 k-points) on 4 vCPUs (AMD EPYC), summing to 80 s.", "r²SCAN relaxation (12 atoms, 192 k-points, 5 steps): 12 s on 16 vCPUs (AMD EPYC).", "r²SCAN single point with band energies (12 atoms, 243 k-points, bands at 220 k-points): 14 s on 16 vCPUs (AMD EPYC).", "Together these used 14 vCPU-minutes."]}}